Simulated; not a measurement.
{"formula": "FeHBr4", "space_group": "Cc", "property": "electric field gradients and quadrupole couplings", "method": {"name": "r²SCAN+U+rVV10 (U = 2.5 eV on Fe)", "program": "dft", "known_error": "In our tests on 74 crystals, none a known magnet or with a U, 83 quadrupole couplings lay typically 10% from the measured ones, but small ones can be far off, and in four salts with nearly degenerate d orbitals Fe's Mössbauer splittings were mostly 1.6 to 3 times too large."}, "notes": ["The gradients are for atoms at rest. Vzz is the tensor's principal value of largest size. A coupling is the size of eQVzz/h, for the isotope's tabulated quadrupole moment Q (Stone, IAEA, INDC(NDS)-0833, 2021). A site's number counts its element's sites in the structure's order.", "The gradients are those of the magnetic state, whose order, uneven filling of the orbitals or slight distortion can give a site a gradient or an asymmetry that the structure's symmetry forbids. Where it makes a site's atoms differ, the largest is given. An NQR line leaves out the hyperfine field of that order, which would split it.", "Our tests had no ²H.", "The remaining notes are on the crystal's structure and ground state.", "In our tests on five chlorides and bromides, the gap in r²SCAN with a U was up to 1.5 eV too narrow.", "r²SCAN+U+rVV10 can choose the wrong magnetic order, or give one to a crystal that really has none."], "caution": "Some of these results are doubtful; see the notes after them.", "structure": {"cell": {"a": 8.712, "b": 12.371, "c": 7.736, "beta": 124.12}, "sites": [["Fe", "4a", 0, 0.1323, 0], ["H", "4a", 0.0795, 0.3526, 0.2479], ["Br", "4a", 0.035, 0.2518, 0.7984], ["Br", "4a", 0.2169, -0.0006, 0.1744], ["Br", "4a", 0.1981, 0.4609, 0.2761], ["Br", "4a", 0.4574, 0.2668, 0.738]], "relaxed_in": "r²SCAN+U+rVV10 (U = 2.5 eV on Fe)", "starting_structure": "a calculated one from the Alexandria database"}, "values": {"sites": {"Fe": {"Vzz_1e21_V_per_m2": -7.28, "asymmetry": 0.81}, "H": {"Vzz_1e21_V_per_m2": 0.56, "asymmetry": 0.07, "isotope": "2H", "quadrupole_coupling_size_MHz": 0.039, "highest_NQR_line_MHz": 0.03}, "Br1": {"Vzz_1e21_V_per_m2": 20.4, "asymmetry": 0.1, "Vzz_axis": "towards a neighbouring Fe", "isotope": "79Br", "quadrupole_coupling_size_MHz": 152, "highest_NQR_line_MHz": 76.4}, "Br2": {"Vzz_1e21_V_per_m2": 20.3, "asymmetry": 0.17, "Vzz_axis": "towards a neighbouring Fe", "isotope": "79Br", "quadrupole_coupling_size_MHz": 152, "highest_NQR_line_MHz": 76.2}, "Br3": {"Vzz_1e21_V_per_m2": -32.6, "asymmetry": 0.78, "Vzz_axis": "at 90° to the line to its nearest atom, an H", "isotope": "79Br", "quadrupole_coupling_size_MHz": 243, "highest_NQR_line_MHz": 133}, "Br4": {"Vzz_1e21_V_per_m2": -26.3, "asymmetry": 0.41, "Vzz_axis": "at 89° to the line to its nearest atom, an H", "isotope": "79Br", "quadrupole_coupling_size_MHz": 196, "highest_NQR_line_MHz": 101}}}, "ground_state": {"method": "r²SCAN+U+rVV10", "program": "dft", "energy_above_hull_meV_per_atom": 76, "magnetic_order": "antiferromagnetic"}, "notes_on_the_results": {"notes": ["By Löwdin's projections, Br1's p orbital along the axis of Vzz holds 1.70 electrons, and the two across it 1.88 each on average; Br3's p orbital along the axis of Vzz holds 1.96 electrons, and the two across it 1.66 each on average; Br4's p orbital along the axis of Vzz holds 1.94 electrons, and the two across it 1.70 each on average. These counts move charge from anions to cations, so they compare only between sites with like neighbours, and to about 0.03 electron. In our tests such counts followed large changes of a gradient, but not always those of about 10%.", "Where the asymmetry is near 1, Vzz's sign and axis say little.", "The remaining notes are on the crystal's structure and ground state.", "The crystal's relaxation moved far from the starting structure.", "In its magnetic order, a distortion strains the crystal by up to 0.3% and shifts atoms by up to 0.01 Å, which is averaged out in the structure that is given."]}, "run_times": {"this_property": ["r²SCAN+U+rVV10 single point with electric field gradients (24 atoms, 54 k-points, spin-polarised): 2.3 min on 16 vCPUs (Intel Xeon).", "r²SCAN+U+rVV10 single point (24 atoms, 54 k-points, spin-polarised): 3.4 min on 16 vCPUs (Intel Xeon).", "Together these used 91 vCPU-minutes."]}}